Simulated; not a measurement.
{"formula": "Mg2HgS3", "space_group": "Fdd2", "property": "elastic stiffness", "method": {"name": "r²SCAN, from the stresses under strains of about 1% with the atoms relaxed, at 0 K", "program": "dft", "known_error": "In our tests of r²SCAN on semiconductors and insulators without moments, the bulk modulus was typically 6% from the measured one (167 crystals), and the shear modulus 4%, mostly too high (57)."}, "notes": ["The constants are the independent ones, in Voigt's notation, with x along a and y in the plane of a and b.", "The first three moduli are a polycrystal's, as Hill's means of Reuss's and Voigt's bounds, and they give the sound speeds and the Debye temperature. The hydrostatic bulk modulus is a single crystal's, in the limit of zero pressure. The minimum conductivity is Cahill's estimate of what vibrations alone would carry in the same solid fully disordered, at high temperature, and isn't the crystal's.", "An elastically stable crystal can still have unstable vibrations.", "The values leave out spin–orbit coupling.", "The remaining notes are on the crystal's structure and ground state.", "The gap in r²SCAN is typically 20 to 30% too narrow, by our tests."], "values": {"bulk_modulus_GPa": 59.0, "shear_modulus_GPa": 18.8, "young_modulus_GPa": 51.0, "poisson_ratio": 0.36, "elastically_stable": true, "elastic_constants_GPa": {"C11": 90.3, "C12": 34.2, "C13": 52.1, "C22": 90.5, "C23": 52.1, "C33": 73.4, "C44": 27.9, "C55": 28.0, "C66": 10.2}, "density_g_per_cm3": 4.04, "hydrostatic_bulk_modulus_GPa": 59.0, "bulk_modulus_bounds_GPa": [59.0, 59.0], "shear_modulus_bounds_GPa": [16.7, 20.9], "universal_anisotropy_index": 1.3, "bulk_over_shear_modulus": 3.14, "young_moduli_along_x_y_z_GPa": [53.2, 53.4, 29.8], "linear_compressibilities_along_x_y_z_per_TPa": [5.74, 5.72, 5.49], "longitudinal_sound_speed_km_per_s": 4.57, "transverse_sound_speed_km_per_s": 2.16, "mean_sound_speed_km_per_s": 2.43, "debye_temperature_K": 252, "minimum_lattice_thermal_conductivity_W_per_m_K": 0.6}, "structure": {"cell": {"a": 8.116, "b": 24.353, "c": 11.504}, "sites": [["Mg", "8a", 0, 0, 0], ["Mg", "8a", 0, 0, 0.4986], ["Mg", "16b", 0.0015, 0.1657, 0.4978], ["Hg", "16b", 0.0004, 0.3312, 0.4989], ["S", "16b", 0, 0.2455, 0.3684], ["S", "16b", 0.0102, 0.0811, 0.875], ["S", "16b", 0.0092, 0.4173, 0.8775]], "relaxed_in": "r²SCAN", "starting_structure": "a calculated one from the Alexandria database"}, "ground_state": {"method": "r²SCAN", "program": "dft", "energy_above_hull_meV_per_atom": 34, "magnetic_order": "none"}, "run_times": {"this_property": ["r²SCAN relaxation in a fixed cell for the elastic constants, 3 runs (24 atoms, 32 k-points): from 37 s (3 steps) to 2.2 min (5 steps) on 4 vCPUs, summing to 3.5 min.", "r²SCAN relaxation in a fixed cell for the elastic constants, 3 runs (24 atoms, 32 k-points): from 23 s (5 steps) to 43 s (3 steps) on 16 vCPUs, summing to 1.7 min.", "r²SCAN relaxation in a fixed cell for the elastic constants (24 atoms, 32 k-points, 5 steps): 4 s on one H100 GPU.", "Together these used 42 vCPU-minutes and 4 s of an H100."]}}